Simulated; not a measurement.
{"title": "HF breaking the Si–O back bond of (*O)₃Si(NH₂), on α-cristobalite SiO₂(101) with 4.9 NH₂ per nm²", "sort": "cleavage of a back bond", "process": "chemical etching, by neutral molecules or atoms in a vacuum, with no ions, light or solvent", "equation": "(*O)₃Si(NH₂) + HF(g) → (*O)₂SiF(NH₂) + *OH", "notation": "A star marks an atom that is bound to the rest of the solid, a dot a dangling bond, and (g) one molecule or atom in the gas.", "surface": "α-cristobalite SiO₂(101) with 4.9 NH₂ per nm².", "molecules": ["HF, hydrogen fluoride"], "series": [{"series": "A molecule breaks one of a surface atom's bonds (the proton's relay: none; the surface: α-cristobalite SiO₂(101) with 4.9 NH₂ per nm²; the site: 1; the bond: to *O (a back bond); the atom's end groups: (NH₂); the atom's bonds to the solid: 3)", "what_changes": "the etchant", "here": "HF"}, {"series": "A molecule breaks one of a surface atom's bonds (the etchant: HF; the surface: α-cristobalite SiO₂(101) with 4.9 NH₂ per nm²; the site: 1; the bond: to *O (a back bond); the atom's end groups: (NH₂); the atom's bonds to the solid: 3)", "what_changes": "the proton's relay", "here": "none"}, {"series": "A molecule breaks one of a surface atom's bonds (the etchant: HF; the proton's relay: none; the surface: α-cristobalite SiO₂(101) with 4.9 NH₂ per nm²; the site: 1; the bond: to *O (a back bond); the atom's bonds to the solid: 3)", "what_changes": "the atom's end groups", "here": "(NH₂)"}, {"series": "A molecule breaks one of a surface atom's bonds (the etchant: HF; the proton's relay: none; the atom's end groups: (NH₂); the atom's bonds to the solid: 3; the kind of bond: one to the solid)", "what_changes": "the surface and its site, and where an atom has unlike bonds the one that breaks", "here": "α-cristobalite SiO₂(101) with 4.9 NH₂ per nm²; site 1; (*O)₃Si(NH₂); bond to *O (a back bond)"}], "method": {"slab": "The slab was cut from the bulk crystal, with two sheets of tetrahedra. Its lowest layers are held at the bulk's places, and their cut bonds are capped with H. Its top was annealed with the learned potential PET-MAD-S 1.6, and r²SCAN+rVV10 then chose among several forms. For this record DFT relaxed all but the 40 held atoms of the slab's 120 (Si₃₂N₈H₂₄O₅₆), in a periodic cell of 12.86 by 12.86 Å at 99° (1.63 nm²) that is 22.5 Å high. The cell's sides and the held atoms' places were set beforehand, with our DFT code, another plane-wave PAW code.", "dft": "Plane-wave PAW DFT in VASP 6.6.1, with a cutoff of 500 eV, the Γ point alone, Gaussian smearing of 0.01 eV and a dipole correction. Each gas is one molecule in a box, at the same cutoff. The PAW datasets are VASP's F_GW_new, H_GW, N_GW_new, O_GW_new and Si, whose projectors are applied in real space on slabs. Structures were converged on r²SCAN+rVV10's own forces, to 0.03 eV/Å unless a doubt says otherwise, by our optimiser, in which a learned potential only chooses the next point. Each energy is then a single point from a fresh start, with its total moment held at a whole number. Where a closed shell on a slab had orbitals that polarise easily, or a narrow gap, a start with opposed moments was tried too, and a triplet if that won, if the gap was narrow or, in r²SCAN+rVV10, if one atom had filled and empty levels close together. A molecule with a small gap was tried at other total moments. Other methods began from r²SCAN+rVV10's moments, and on a slab kept an open shell's total. The lowest state is given, and that search can miss a lower one. The values in HSE06-D3(BJ), rev-vdW-DF2 and RPBE are such single points on r²SCAN+rVV10's structures, and not those methods' own minima or saddles. RPBE has no dispersion term, so can put a state that dispersion binds, as it does a large adsorbed molecule, far too high. Short launches in RPBE start each run, seed its spins, and print the charges of r²SCAN+rVV10's orbitals, which they then hold still. Their energies and forces, of which VASP can warn, aren't used. HSE06's exact exchange is on VASP's coarser grid (PRECFOCK = Fast), which by an estimate puts about 1% of such cases off by 0.02 to 0.05 eV, or over 10% of a small value.", "search": "Paths were searched with the potential PET-MAD (PET-MAD-S 1.6, learned from r²SCAN without spin), with D3(BJ) added. From 3 choices of reacting atoms it relaxed 162 poses with the bonds half made, tried to climb from 12 of them to saddles, and drove the bonds from 16 other starts, and found 14 paths, repeats included. 5 of the lowest paths were then tried in DFT. The record gives one that runs downhill from the gas if there is one, and otherwise the lowest, preferring those without side reactions. Each saddle has a negative curvature in DFT, and was followed down on both sides. A lower path, or another reaction altogether, may exist. Any barrier between the gas and the path's start wasn't searched for in DFT. Beside those counts, a second search from 29 new starts, with another learned potential, offered DFT two further paths. The path that is given came from it. The lowest product was also sought by a second search, from new starts. Adsorbed forms were then sought again, by 113 relaxations on PET-MAD, this time also keeping those in which a proton passes to a base. Some began on the nearby NH₂ groups, which was only tried for hydrogen halides. DFT relaxed none of the new forms.", "clusters": "A value “on a cluster” is the slab's in HSE06-D3(BJ), plus the named method's less HSE06-D3(BJ)'s on H8FNO3Si2, which is cut from each structure around the reacting atoms, with H on its 5 cut bonds. A gas is its own cluster. Those runs are PySCF's, all-electron and scalar-relativistic (X2C), with density fitting and no counterpoise correction. The functionals are in x2c-TZVPPall with added diffuse functions, and the VV10 and rVV10 terms are evaluated on densities that were converged without them. CCSD(T) is on restricted Hartree–Fock orbitals in x2c-TZVPPall, with a frozen core, and without the empty natural orbitals that MP2 and HSE06 hardly fill. MP2 adds those orbitals and the step to x2c-QZVPPall with diffuse functions, without extrapolating. Whatever the cluster leaves out, such as most of a molecule's binding by dispersion, stays the hybrid's. As a test of the cut, the change from r²SCAN+rVV10 to HSE06-D3(BJ) in the reaction energy differs by 0.07 eV between cluster and slab, or 63% of that value. In six steps of deposition, ωB97M-V's values on a cluster lay a mean 0.07 eV (6%) from its values on the whole slab in our DFT code, mostly binding more, and 0.19 eV (25%) for one adsorption.", "zero_point_terms": "They are harmonic, from the vibrations of 10 atoms at and around the reacting bonds, with all the others held. DFT's are from central differences of 0.03 Å, which soften the turning of an X–H, so that a free H₂'s or HF's reads up to about 200i cm⁻¹. "}, "known_errors": ["Where 17 saddles from the same search were set against experiments, mostly for small molecules on silicon and metals, r²SCAN+rVV10's energy from the gas was off by 0.38 eV on average (70% of their mean size), and too low in 16. Against seven measured activation energies of eliminations from silanes, halodisilanes and germanes in the gas, r²SCAN+rVV10 with zero-point terms was off by 0.18 eV on average (8%), and missed our mark on the changes between like reactions (0.28 eV off, or about 100% of their mean size). On those molecules ωB97M-V (7%) and CCSD(T) (5%) met our marks. The highest step of one atom's removal didn't predict the measured activation energies of eight whole etches of Si and SiO₂, and missed our mark. Three of those, all by halogens or their atoms, had a stage for which no path to a stable product was found, and the other five were off by 0.8 eV on average (about 80%). These checks, and any counts of repeated searches, are from calculations in our DFT code, another code. The quickest 26 of 28 steps that were searched afresh in both codes had the same sort of outcome, though in one a search found only a part of the path. Their r²SCAN+rVV10 barriers and other energies differed by a mean 0.018 eV (under 2%), and by at most 0.05 eV but for two reaction energies (0.13 and 0.28 eV), whose searches probably found different products. The other 2 weren't compared.", "In a random 44 steps with a whole barrier, a harder search from another seed moved that by a mean 0.04 eV (3%), and lowered no highest saddle by over 0.05 eV, but in two it found only a barrier 0.3 or 0.5 eV (5 or 48%) higher. Of eight with a partial or stray path, it lowered one by 1.05 eV (75% of those barriers' mean). Of 11 with no barrier, it gave a saddle in one. ", "Energies are electronic ones, extrapolated to no smearing, with no zero-point, thermal or entropy terms and no spin–orbit coupling. They hold for this slab and coverage, and the slab's size wasn't varied for this case.", "A lower adsorbed form may still lie nearby. "], "doubts": ["Some of these results are doubtful; see the notes after them."], "reacting_bonds": {"mechanism_searched": "The reacting Si atom gains F, and the O atom from which it parts gains H.", "site_and_mechanism": "directly", "bonds_to_form": ["Si81–F121", "O78–H122"], "bonds_to_break": ["F121–H122", "Si81–O78"]}, "outcome": "One saddle was found on the path.", "values": [{"quantity": "barrier, for a later part of the step"}, {"quantity": "saddle's energy from the gas, for a later part of the step"}, {"quantity": "reverse barrier, for a part of the step"}, {"quantity": "adsorption energy", "definition": "The energy of the adsorbed complex less that of the reactants apart. It's negative where the gas binds, before it reacts. Only places near the reacting sites were searched.", "eV": {"r²SCAN+rVV10": -0.71, "CCSD(T) on a cluster": -0.63, "HSE06-D3(BJ)": -0.65, "rev-vdW-DF2": -0.65, "RPBE": -0.43, "ωB97M-V on a cluster": -0.66}, "agreement": "The slab's 3 methods with dispersion agree on the sign, and span 0.06 eV, or 8% of r²SCAN+rVV10's value. RPBE, without dispersion, has the same sign as r²SCAN+rVV10.", "zero_point_term_to_add_eV": {"r²SCAN+rVV10": 0.07}}, {"quantity": "reaction energy", "definition": "The energy of the path's end less that of the reactants apart. It's negative where the step releases energy. The product is the minimum in which this path ends, and may not be the lowest.", "eV": {"r²SCAN+rVV10": 0.11, "CCSD(T) on a cluster": 0.29, "HSE06-D3(BJ)": 0.28, "rev-vdW-DF2": 0.25, "RPBE": 0.59, "ωB97M-V on a cluster": 0.25}, "agreement": "The slab's 3 methods with dispersion agree on the sign, and span 0.17 eV, or 155% of r²SCAN+rVV10's value. RPBE, without dispersion, has the same sign as r²SCAN+rVV10.", "zero_point_term_to_add_eV": {"r²SCAN+rVV10": 0.12}}, {"quantity": "reaction energy to the lowest product found", "definition": "The same equation's energy, to the lowest product found, which another step's search on this surface had reached, and DFT relaxed again here. No path to that product was calculated. This case's series take this value. Its route or site: directly. In it O57 is bonded to H122 and Si53; Si81 is bonded to O78, F121, O85 and N109; F121 is bonded to Si81; H122 is bonded to O57.", "eV": {"r²SCAN+rVV10": -0.58, "HSE06-D3(BJ)": -0.43, "rev-vdW-DF2": -0.47, "RPBE": -0.14}, "agreement": "The slab's 3 methods with dispersion agree on the sign, and span 0.15 eV, or 26% of r²SCAN+rVV10's value. RPBE, without dispersion, has the same sign as r²SCAN+rVV10."}], "notes": ["No rate is given, since the barrier or the vibrations that were calculated don't support one."], "states": {"about": "All of these are r²SCAN+rVV10's, unless a key names another method. An atom's number is its place in the cell, and a bonded neighbour is any atom within about 1.3 times the sum of the covalent radii, which at a saddle can be a mere contact. Energies count from the surface before the step, with any arriving gas far away. An imaginary wavenumber is from DFT's curvature along a direction that the optimiser's model gave, so its size is roughly a lower limit. Stiff vibrations are the harmonic ones above 1300 cm⁻¹, of the atoms around the reacting bonds alone. A slab's gap and edges are those of the whole thin slab at its k-points, surface states and underside included, so they aren't the material's own. Where a molecule has no bound empty level, its LUMO is a state of its box. The dipole is the whole cell's, and is positive where its positive end is on top. Bader's charges are from VASP's smooth valence density, in basins that critic2 found, and in tests lay up to 0.23 e from those of our DFT code (about 6% of Si's, and 10% of H's). ", "in_order": [{"state": "the surface before the step", "is": "a minimum", "lengths_Å": {"Si81–O78": 1.62}, "stiff_vibrations_per_cm": [1560, 3467, 3613], "bonded_neighbours_Å": {"O78": "Si54 1.62, Si81 1.62", "Si81": "O78 1.62, O85 1.62, O57 1.63, N109 1.71"}, "bader_charges_e": {"O78": -1.64, "Si81": 3.21}, "gap_eV": {"r²SCAN+rVV10": 5.44, "HSE06-D3(BJ)": 6.06}, "band_edges_from_the_vacuum_eV": {"r²SCAN+rVV10": {"highest_filled": -5.93, "lowest_empty": -0.49}, "HSE06-D3(BJ)": {"highest_filled": -6.7, "lowest_empty": -0.63}}, "dipole_e_Å": 1.29, "angles_deg": {"Si81–O78–Si54": 139}}, {"state": "the arriving gas", "is": "a molecule of HF", "lengths_Å": {"F121–H122": 0.92}, "stiff_vibrations_per_cm": [4055], "bonded_neighbours_Å": {"F121": "H122 0.92", "H122": "F121 0.92"}, "bader_charges_e": {"F121": -0.77, "H122": 0.77}, "homo_lumo_gap_eV": {"r²SCAN+rVV10": 9.72, "HSE06-D3(BJ)": 10.73}}, {"state": "the adsorbed complex", "is": "a minimum off the path, the lowest that was found with the gas whole, which may lie at another site", "energy_eV": -0.71, "lengths_Å": {"F121–H122": 1.01, "H122–N98": 1.52, "F121–H113": 1.9}, "stiff_vibrations_per_cm": [1595, 2402, 3488, 3618], "bonded_neighbours_Å": {"N98": "H106 1.02, H102 1.02, Si74 1.75", "H113": "N109 1.01", "F121": "H122 1.01", "H122": "F121 1.01"}, "bader_charges_e": {"N98": -1.64, "H113": 0.52, "F121": -0.81, "H122": 0.7, "sum over the atoms from the gas": -0.11}, "gap_eV": {"r²SCAN+rVV10": 5.16, "HSE06-D3(BJ)": 5.82}, "dipole_e_Å": 0.88}, {"state": "the path's start", "is": "a minimum", "energy_eV": 0.56, "lengths_Å": {"Si81–F121": 1.73, "O78–H122": 0.98, "F121–H122": 1.83, "Si81–O78": 1.86}}, {"state": "the saddle", "is": "a saddle", "energy_eV": 0.71, "lengths_Å": {"Si81–F121": 1.66, "O78–H122": 0.97, "F121–H122": 2.06, "Si81–O78": 2.16}, "angles_deg": {"H122–F121–Si81": 84, "O78–Si81–F121": 74, "F121–H122–O78": 93, "Si81–O78–H122": 99}, "stiff_vibrations_per_cm": [1616, 3433, 3587, 3709], "bonded_neighbours_Å": {"O78": "H122 0.97, Si54 1.66, Si81 2.16", "Si81": "O85 1.63, O57 1.68, O78 2.16, F121 1.66, N109 1.72", "F121": "Si81 1.66", "H122": "O78 0.97"}, "bader_charges_e": {"O78": -1.48, "Si81": 3.21, "F121": -0.87, "H122": 0.67, "sum over the atoms from the gas": -0.2}, "gap_eV": {"r²SCAN+rVV10": 5.01, "HSE06-D3(BJ)": 5.66}, "dipole_e_Å": 1.02}, {"state": "the path's end", "is": "a minimum", "energy_eV": 0.11, "lengths_Å": {"Si81–F121": 1.61, "O78–H122": 0.96, "F121–H122": 1.81, "Si81–O78": 2.96}, "stiff_vibrations_per_cm": [1585, 3497, 3620, 3781], "bonded_neighbours_Å": {"O78": "H122 0.96, Si54 1.61", "Si81": "F121 1.61, O85 1.61, O57 1.63, N109 1.69", "F121": "Si81 1.61", "H122": "O78 0.96"}, "bader_charges_e": {"O78": -1.49, "Si81": 3.22, "F121": -0.85, "H122": 0.69, "sum over the atoms from the gas": -0.17}, "gap_eV": {"r²SCAN+rVV10": 5.07, "HSE06-D3(BJ)": 5.71}, "dipole_e_Å": 1.24}]}, "structures": {"about": "Positions in Å of the reacting groups and the atoms that hold them, with the vacuum along +z. The minima and saddles are r²SCAN+rVV10's. The slab is periodic in its plane, so two bonded atoms may be printed a cell apart.", "the path's start": "Si54 4.69 0.33 11.28; O57 7.38 -1.59 11.83; O78 6.01 0.44 12.33; Si81 7.38 -0.51 13.16; O85 8.81 0.23 12.81; N109 7.03 -1.69 14.33; F121 7.04 0.72 14.33; H122 5.98 1.22 12.92", "the saddle": "Si54 4.83 0.34 11.32; O57 7.50 -1.67 11.98; O78 6.20 0.48 12.24; Si81 7.68 -0.67 13.32; O85 8.91 0.30 12.89; N109 8.00 -1.89 14.49; F121 6.98 0.34 14.43; H122 6.23 1.29 12.76", "the path's end": "Si54 4.70 0.54 11.29; O57 7.56 -1.73 12.09; O78 5.96 0.96 12.21; Si81 7.94 -0.88 13.43; O85 8.72 0.45 12.97; N109 8.63 -1.80 14.66; F121 6.62 -0.41 14.22; H122 5.88 0.84 13.16"}, "notes_on_the_results": {"doubts": ["Its top sheet keeps the crystal's tilts. In r²SCAN+rVV10 another pattern of tilts is lower, by 9 meV for each NH₂.", "The path's start lies 1.26 eV above the adsorbed complex. No path up to it was converged, so a higher saddle may lie there.", "At the path's start F121–H122 parted already. No saddle was located for that, and one may lie higher."]}, "run_times": ["search for the lowest product with the learned potential PET-MAD and D3(BJ) (122 atoms): 693 s on 16 vCPUs (AMD EPYC).", "search for the step's paths with the learned potential PET-MAD and D3(BJ) (122 atoms): 4,120 s on 16 vCPUs (AMD EPYC).", "starts for a second search with the learned potential PET-MAD and D3(BJ) (122 atoms): 385 s on 8 vCPUs (AMD EPYC).", "searches for saddles and their ends with a learned potential, and not DFT (122 atoms): 45 s on one shared H100.", "single points on a second search's paths with the learned potential PET-MAD and D3(BJ) (122 atoms): 139 s on 4 vCPUs (AMD EPYC).", "first guesses at the step's saddles with the learned potential PET-MAD and D3(BJ) (122 atoms): 424 s on 16 vCPUs (AMD EPYC).", "relaxations with a learned potential, and not DFT (122 atoms): 42 s on one shared H100.", "checks of the proposed structures with the learned potential PET-MAD and D3(BJ) (122 atoms): 39 s on 8 vCPUs (AMD EPYC).", "search for adsorbed complexes with the learned potential PET-MAD and D3(BJ) (122 atoms): 500 s on 16 vCPUs (Intel Xeon).", "single points of a molecule or a capped cluster in HSE06-D3(BJ), ωB97M-V, r²SCAN+rVV10, in a triple-zeta basis, in PySCF, 5 runs (2 to 15 atoms): 10 to 95 s each on 8 vCPUs (AMD EPYC).", "CCSD(T) of a molecule or a capped cluster in a triple-zeta basis, with MP2 in a quadruple-zeta one, in PySCF, 2 runs (2 to 13 atoms): 10 to 117 s each on 8 vCPUs (AMD EPYC).", "CCSD(T) of a molecule or a capped cluster in a triple-zeta basis, with MP2 in a quadruple-zeta one, in PySCF, 3 runs (15 atoms): 187 to 275 s each on 16 vCPUs (Intel Xeon)."]}